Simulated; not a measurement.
{"formula": "PdPt3As", "space_group": "Cmcm", "property": "electric field gradients and quadrupole couplings", "method": {"name": "r²SCAN", "program": "dft", "known_error": "In our tests on 74 crystals, 83 quadrupole couplings of various elements lay typically 10% from the measured ones, and within 25% four times in five, though small ones can be far off."}, "notes": ["The gradients are for atoms at rest. Vzz is the tensor's principal value of largest size. A coupling is the size of eQVzz/h, for the isotope's tabulated quadrupole moment Q (Stone, IAEA, INDC(NDS)-0833, 2021). A site's number counts its element's sites in the structure's order.", "Spin–orbit coupling is left out, which can move the gradients at and beside Pt. In our tests it moved some heavy elements' by next to nothing, and Bi's in Bi₂Se₃ by over half."], "caution": "Some of these results are doubtful; see the notes after them.", "values": {"sites": {"Pd": {"Vzz_1e21_V_per_m2": null}, "Pt1": {"Vzz_1e21_V_per_m2": null}, "Pt2": {"Vzz_1e21_V_per_m2": null}, "As": {"Vzz_1e21_V_per_m2": -3.52, "asymmetry": 0.44, "Vzz_axis": "along c", "isotope": "75As", "quadrupole_coupling_size_MHz": 26.5, "highest_NQR_line_MHz": 13.7}}}, "structure": {"cell": {"a": 4.063, "b": 10.346, "c": 7.691}, "sites": [["Pd", "4c", 0, 0.1465, 0.25], ["Pt", "4c", 0, 0.8515, 0.25], ["Pt", "8f", 0, 0.3492, 0.5019], ["As", "4c", 0, 0.4972, 0.25]], "relaxed_in": "r²SCAN", "starting_structure": "a calculated one from the Alexandria database"}, "ground_state": {"method": "r²SCAN", "program": "dft", "energy_above_hull_meV_per_atom": 41, "magnetic_order": "none"}, "notes_on_the_results": {"notes": ["In 10²¹ V/m², Vzz comes out as −4.16 (asymmetry 0.31) at Pd, −7.8 (asymmetry 0.99) at Pt1 and −9.7 (asymmetry 0.30) at Pt2. That isn't given as a value, since it's what is left of large parts that cancel, on which our codes have disagreed.", "By Löwdin's projections, As's p orbital along the axis of Vzz holds 1.15 electrons, and the two across it 1.12 each on average. These counts move charge from anions to cations, so they compare only between sites with like neighbours, and to about 0.03 electron. In our tests an imbalance of under 0.2 electron followed the gradient poorly.", "Where the asymmetry is near 1, Vzz's sign and axis say little."]}, "run_times": {"this_property": ["r²SCAN single point with electric field gradients, 2 runs (10 atoms): 15 s (1,344 k-points) and 24 s (2,520 k-points) on 16 vCPUs (AMD EPYC).", "r²SCAN single point (10 atoms, 600 k-points): 42 s on 4 vCPUs (AMD EPYC).", "Together these used 13 vCPU-minutes."]}}